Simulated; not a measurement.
{"formula": "Ba2CdSi2O7", "space_group": "P-42_1m", "property": "orbital make-up of the electronic states", "method": {"name": "r²SCAN, with Löwdin's projections of the states", "program": "our DFT code", "known_error": "In our tests on 61 crystals, our DFT code and VASP agreed within 0.05 eV on a centre and 1 point on a share nine times in ten, but another choice of orbitals often changes a share by 10 to 60% of itself, and typically moves a centre by 0.1 eV, or by 0.3 for an early metal's d and 0.7 for a metal's p."}, "notes": ["Our DFT code projects the states on free atoms' orbitals, made orthogonal by Löwdin's method, and our own script averages over energy, so counts and shares are approximate.", "A shell's centre is the mean energy of the middle 80% of its filled states, over all its element's atoms, and its marks are the means around their 10% and 90% points. Its count includes its share of the bonds, so a formally empty shell has one too.", "What a shell has below the lowest energy that is counted, as in the 2s bands of N, O and F, is left out, so its count can be short.", "In our tests against measurement (in arXiv:1505.05245 and arXiv:2007.11150), r²SCAN put the d states of Zn and Cd 1.6 to 3.2 eV too high.", "Energies are from the valence-band top, and states are counted down to −12 eV, or −17 for Ba 5p and Cd 4d. A shell may have gaps between its marks, so its centre is a mean and needn't be a level. Weight in a distant band can pull a mark far out, and the centre too.", "The shares of the highest filled and the lowest empty state are means over any states that are degenerate with them. Those within 0.3 eV can differ, since a flatter band nearby can outweigh that state.", "The empty d shell of Ba is projected on for the shares, and not for the counts.", "The d shell of Ba is wide enough to take in part of the neighbours' states, so its weight in the filled states can be too high.", "These states are calculated without spin–orbit coupling, which would split Ba 5p.", "The remaining notes are on the crystal's structure and ground state.", "The gap in r²SCAN is typically 20 to 30% too narrow, by our tests."], "caution": "Some of these results are doubtful; see the notes after them.", "values": {"filled_shells": {"Ba 5p": {"electrons_per_atom": 5.9, "centre_eV": -10.24, "lower_mark_eV": -10.4, "upper_mark_eV": -9.3}, "Cd 4d": {"electrons_per_atom": 9.9, "centre_eV": -6.09, "lower_mark_eV": -6.5, "upper_mark_eV": -3.9}, "Si 3p": {"electrons_per_atom": 0.9, "centre_eV": -3.65, "lower_mark_eV": -7.0, "upper_mark_eV": -1.6}, "O 2p": {"electrons_per_atom": 5.3, "centre_eV": -2.06, "lower_mark_eV": -5.3, "upper_mark_eV": -0.5}}, "shares_within_0.3_eV_of_the_valence_band_top_percent": {"O 2p": 91, "Cd 4d": 5, "Ba 5d": 2, "the rest": 2}, "shares_within_0.3_eV_of_the_conduction_band_bottom_percent": {"O 2p": 8, "Ba 5d": 6, "the rest": 86}, "shares_of_the_highest_filled_state_percent": {"O 2p": 91, "Cd 4d": 7, "the rest": 2}, "shares_of_the_lowest_empty_state_percent": {"O 2p": 6, "Ba 5d": 5, "the rest": 89}}, "structure": {"cell": {"a": 8.499, "c": 5.382}, "sites": [["Ba", "4e", 0.1655, 0.6655, 0.4904], ["Cd", "2a", 0, 0, 0], ["Si", "4e", 0.3669, 0.8669, 0.0549], ["O", "2c", 0, 0.5, 0.8578], ["O", "4e", 0.3585, 0.8585, 0.7576], ["O", "8f", 0.0757, 0.2076, 0.8008]], "relaxed_in": "r²SCAN", "starting_structure": "a guess, made by putting other elements into another crystal's structure, and relaxing or resizing it with learned potentials"}, "ground_state": {"method": "r²SCAN", "program": "our DFT code", "energy_above_hull_meV_per_atom": 0, "magnetic_order": "none"}, "notes_on_the_results": {"notes": ["The highest energy at which Ba 5p holds most of the states is −10.01 eV, and the next band begins 2.30 eV above that.", "The rest of the states lies in shells that aren't named, such as most elements' outer s, or in no orbital, as between the atoms. At the conduction-band bottom it is so large that the named shells are a poor description. Most metals' empty p shells aren't projected on, so their neighbours' counts and shares take in part of that weight."]}, "run_times": {"this_property": ["Our DFT code, r²SCAN single point with density of states, 2 runs (24 atoms, 45 k-points, 539-point k-mesh for the density of states): 29 to 89 s each on 16 vCPUs.", "Of these, the runs added for the analysis of the shells (methods run: r²SCAN) used 7.7 vCPU-minutes.", "Of these, the runs added for the analysis of the band edges (methods run: r²SCAN) used 24 vCPU-minutes.", "A calculation may also rest on runs that weren't added for it."]}}